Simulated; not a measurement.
{"formula": "RbSrAsCl6", "space_group": "P312", "property": "band gap", "method": {"name": "HSE06, without phonons or spin–orbit coupling, but for the values that name the coupling", "program": "dft"}, "notes": ["HSE06's band edges were sought on its k-mesh, at points where the ground state's bands lie at or near their edges, and where its own levels pointed to a narrower gap. So a place that symmetry doesn't fix is usually taken from those bands, and is only rough.", "Coordinates of k are in the reciprocal axes of the conventional cell."], "values": {"band_gap_eV": 4.49, "gap_type": "indirect", "valence_top_at": "A", "conduction_bottom_at": "near k = (0.33, 0.33, 0.25)", "least_direct_gap_eV": 4.56, "least_direct_gap_at": "near k = (0.33, 0.33, 0.25)", "band_gap_with_spin_orbit_eV": 4.39}, "structure": {"cell": {"a": 7.091, "c": 6.723}, "sites": [["Rb", "1a", 0, 0, 0], ["Sr", "1d", "1/3", "2/3", 0.5], ["As", "1f", "2/3", "1/3", 0.5], ["Cl", "6l", 0.3885, 0.0391, 0.7191]], "relaxed_in": "r²SCAN+rVV10", "starting_structure": "a calculated one from the Alexandria database"}, "ground_state": {"method": "r²SCAN+rVV10", "program": "dft", "energy_above_hull_meV_per_atom": 102, "band_gap_eV": 3.83, "magnetic_order": "none"}, "notes_on_the_results": {"notes": ["The gap with spin–orbit coupling is HSE06's, less the 0.10 eV that the coupling takes from the gap in r²SCAN on this structure."], "on_the_method": {"known_error": "In our tests on ten ionic halides to which it gave 4 to 6 eV, HSE06 was 1.1 to 2.6 eV narrower than the measured band gap."}}, "run_times": {"this_property": ["HSE06 single point with band energies (9 atoms, 3×3×3 k-mesh, bands at 5 k-points): 49 s on 16 vCPUs (Intel Xeon).", "r²SCAN single point, 2 runs (9 atoms): 15 s (4×4×4 k-mesh) and 20 s (150 k-points) on 4 vCPUs (Intel Xeon).", "r²SCAN single point with band energies, 3 runs (9 atoms, 4×4×4 k-mesh): from 16 s (bands at 12 k-points) to 24 s (bands at 35 k-points) on 4 vCPUs (Intel Xeon), summing to 58 s.", "r²SCAN+SOC single point with band energies (9 atoms, 4×4×4 k-mesh, with a search for the band edges over many further k-points): 34 s on 16 vCPUs (Intel Xeon).", "Together these used 28 vCPU-minutes.", "Of these, the runs added for a study of the band edges with spin–orbit coupling (methods run: r²SCAN, r²SCAN+SOC) used 15 vCPU-minutes.", "A calculation may also rest on runs that weren't added for it."]}}